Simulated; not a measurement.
{"formula": "C10H8N2O4Zn", "space_group": "P-1", "property": "electric field gradients and quadrupole couplings", "method": {"name": "r²SCAN+rVV10", "program": "dft", "known_error": "In our tests on 74 crystals, 83 quadrupole couplings of various elements lay typically 10% from the measured ones, and within 25% four times in five, though small ones can be far off."}, "notes": ["The gradients are for atoms at rest. Vzz is the tensor's principal value of largest size. A coupling is the size of eQVzz/h, for the isotope's tabulated quadrupole moment Q (Stone, IAEA, INDC(NDS)-0833, 2021). A site's number counts its element's sites in the structure's order.", "Our tests had no ²H, and no ¹⁴N in a molecule. Where water or a CH₃, NH₃ or NH₄ group turns, a measured coupling is an average, and can be far smaller.", "The remaining notes are on the crystal's structure and ground state.", "The gap in r²SCAN+rVV10 is typically 20 to 30% too narrow, by our tests."], "structure": {"cell": {"a": 6.223, "b": 8.763, "c": 9.093, "alpha": 84.22, "beta": 78.48, "gamma": 82.01}, "sites": [["N", "2i", 0.0161, 0.4024, 0.269], ["N", "2i", 0.4757, 0.7549, 0.1152], ["H", "2i", 0.0217, 0.1881, 0.6536], ["H", "2i", 0.1012, 0.0688, 0.1347], ["H", "2i", 0.2178, 0.2799, 0.8262], ["H", "2i", 0.2884, 0.8232, 0.4765], ["H", "2i", 0.2658, 0.0139, 0.7284], ["H", "2i", 0.3333, 0.3398, 0.5286], ["H", "2i", 0.3136, 0.476, 0.2744], ["H", "2i", 0.3913, 0.16, 0.2502], ["Zn", "2i", 0.2459, 0.5782, 0.9602], ["C", "2i", 0.0206, 0.2492, 0.5442], ["C", "2i", 0.1635, 0.6773, 0.6684], ["C", "2i", 0.1537, 0.7572, 0.5268], ["C", "2i", 0.1931, 0.334, 0.4766], ["C", "2i", 0.1863, 0.4102, 0.3378], ["C", "2i", 0.2503, 0.9948, 0.1521], ["C", "2i", 0.2781, 0.8457, 0.1001], ["C", "2i", 0.3657, 0.1982, 0.8244], ["C", "2i", 0.3951, 0.0534, 0.773], ["C", "2i", 0.4107, 0.0442, 0.2139], ["O", "2i", 0.0098, 0.4771, 0.1336], ["O", "2i", 0.1403, 0.7897, 0.0422], ["O", "2i", 0.3172, 0.6721, 0.7419], ["O", "2i", 0.4934, 0.3849, 0.9394]], "relaxed_in": "r²SCAN+rVV10", "starting_structure": "a measured one from the Crystallography Open Database"}, "values": {"sites": {"N1": {"Vzz_1e21_V_per_m2": 6.7, "asymmetry": 0.77, "Vzz_axis": "towards a neighbouring O", "isotope": "14N", "quadrupole_coupling_size_MHz": 3.31, "highest_NQR_line_MHz": 3.12}, "N2": {"Vzz_1e21_V_per_m2": 6.97, "asymmetry": 0.79, "Vzz_axis": "towards a neighbouring O", "isotope": "14N", "quadrupole_coupling_size_MHz": 3.45, "highest_NQR_line_MHz": 3.26}, "H1": {"Vzz_1e21_V_per_m2": 2.9, "asymmetry": 0.05, "isotope": "2H", "quadrupole_coupling_size_MHz": 0.2, "highest_NQR_line_MHz": 0.153}, "H2": {"Vzz_1e21_V_per_m2": 2.81, "asymmetry": 0.07, "isotope": "2H", "quadrupole_coupling_size_MHz": 0.194, "highest_NQR_line_MHz": 0.149}, "H3": {"Vzz_1e21_V_per_m2": 2.73, "asymmetry": 0.1, "isotope": "2H", "quadrupole_coupling_size_MHz": 0.188, "highest_NQR_line_MHz": 0.146}, "H4": {"Vzz_1e21_V_per_m2": 2.87, "asymmetry": 0.07, "isotope": "2H", "quadrupole_coupling_size_MHz": 0.198, "highest_NQR_line_MHz": 0.152}, "H5": {"Vzz_1e21_V_per_m2": 2.96, "asymmetry": 0.08, "isotope": "2H", "quadrupole_coupling_size_MHz": 0.205, "highest_NQR_line_MHz": 0.158}, "H6": {"Vzz_1e21_V_per_m2": 2.95, "asymmetry": 0.08, "isotope": "2H", "quadrupole_coupling_size_MHz": 0.204, "highest_NQR_line_MHz": 0.157}, "H7": {"Vzz_1e21_V_per_m2": 2.77, "asymmetry": 0.09, "isotope": "2H", "quadrupole_coupling_size_MHz": 0.192, "highest_NQR_line_MHz": 0.148}, "H8": {"Vzz_1e21_V_per_m2": 2.85, "asymmetry": 0.04, "isotope": "2H", "quadrupole_coupling_size_MHz": 0.197, "highest_NQR_line_MHz": 0.15}, "Zn": {"Vzz_1e21_V_per_m2": -3.4, "asymmetry": 0.41, "isotope": "67Zn", "quadrupole_coupling_size_MHz": 10.0, "highest_NQR_line_MHz": 2.92}, "C1": {"Vzz_1e21_V_per_m2": 3.46, "asymmetry": 0.05}, "C2": {"Vzz_1e21_V_per_m2": -2.59, "asymmetry": 0.3}, "C3": {"Vzz_1e21_V_per_m2": 1.73, "asymmetry": 0.61}, "C4": {"Vzz_1e21_V_per_m2": 1.79, "asymmetry": 0.17}, "C5": {"Vzz_1e21_V_per_m2": -3.18, "asymmetry": 0.25}, "C6": {"Vzz_1e21_V_per_m2": 1.91, "asymmetry": 0.62}, "C7": {"Vzz_1e21_V_per_m2": -2.61, "asymmetry": 0.29}, "C8": {"Vzz_1e21_V_per_m2": -3.15, "asymmetry": 0.18}, "C9": {"Vzz_1e21_V_per_m2": 1.89, "asymmetry": 0.18}, "C10": {"Vzz_1e21_V_per_m2": 3.7, "asymmetry": 0.1}, "O1": {"Vzz_1e21_V_per_m2": 25.5, "asymmetry": 0.1, "isotope": "17O", "quadrupole_coupling_size_MHz": 15.8, "highest_NQR_line_MHz": 4.74}, "O2": {"Vzz_1e21_V_per_m2": 12.0, "asymmetry": 0.69, "isotope": "17O", "quadrupole_coupling_size_MHz": 7.41, "highest_NQR_line_MHz": 2.06}, "O3": {"Vzz_1e21_V_per_m2": 12.0, "asymmetry": 0.71, "isotope": "17O", "quadrupole_coupling_size_MHz": 7.4, "highest_NQR_line_MHz": 2.05}, "O4": {"Vzz_1e21_V_per_m2": 25.6, "asymmetry": 0.13, "isotope": "17O", "quadrupole_coupling_size_MHz": 15.8, "highest_NQR_line_MHz": 4.74}}}, "ground_state": {"method": "r²SCAN+rVV10", "program": "dft", "energy_above_hull_meV_per_atom": 327, "magnetic_order": "none"}, "notes_on_the_results": {"notes": ["By Löwdin's projections, N1's p orbital along the axis of Vzz holds 1.00 electrons, and the two across it 1.32 each on average; N2's p orbital along the axis of Vzz holds 0.99 electrons, and the two across it 1.32 each on average. These counts move charge from anions to cations, so they compare only between sites with like neighbours, and to about 0.03 electron. In our tests such counts followed large changes of a gradient, but not always those of about 10%.", "The remaining notes are on the crystal's structure and ground state.", "Its volume ends 8% smaller than in the measured structure from which it began. The calculation leaves out thermal and zero-point expansion."]}, "run_times": {"this_property": ["r²SCAN+rVV10 single point with electric field gradients (50 atoms, 90 k-points): 21 s on 16 vCPUs (AMD EPYC).", "r²SCAN+rVV10 single point (50 atoms, 90 k-points): 33 s on 16 vCPUs (AMD EPYC).", "Together these used 14 vCPU-minutes."]}}